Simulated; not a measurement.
{"formula": "CsPbF3", "space_group": "R3c", "property": "second-order optical susceptibility", "method": {"name": "r²SCAN perturbation theory to third order, for the electrons at low frequency with the ions held", "program": "The DFT code, with our own scripts for the figures over directions", "known_error": "In our tests on 17 crystals with gaps over 1.5 eV in r²SCAN, a main entry was typically 15% from the one measured with infrared light and at worst 3 times it, in NaNO₂, and small entries were far rougher."}, "notes": ["The response has local fields but no excitons, and keeps r²SCAN's own gap, which is about 4.1 eV on its k-mesh, though a mesh can miss the band edges.", "d is half of χ⁽²⁾, in Voigt's notation with x along a and z along c. Symmetry, and Kleinman's at low frequency, gives the entries that aren't listed, and all change sign in the inverted crystal.", "A powder's d is Kurtz and Perry's root mean square over orientations, which ignores phase matching. The largest d is a size, without its sign.", "Miller's ratio is the powder's d over the cube of the mean linear susceptibility.", "Where a cation has a lone pair, as Pb, Bi and Sn can, r²SCAN can greatly overstate the polar distortion, as it did in PbTiO₃ and Sn₂P₂S₆.", "The tests that give the known error had no compound of Pb.", "The values leave out spin–orbit coupling.", "The remaining notes are on the crystal's structure and ground state.", "Without spin–orbit coupling, the gap in r²SCAN of a halide of Tl or Pb is typically about 10% too narrow.", "With spin–orbit coupling a gap in r²SCAN is usually too narrow, so it needn't be nearer the real one than the gap without."], "structure": {"cell": {"a": 6.911, "c": 16.019}, "sites": [["Cs", "6a", 0, 0, 0], ["Pb", "6a", 0, 0, 0.2495], ["F", "18b", 0.04, 0.4622, 0.008]], "relaxed_in": "r²SCAN", "starting_structure": "a measured one from the Crystallography Open Database"}, "values": {"powder_d_pm_per_V": 0.92, "largest_d_with_pump_and_harmonic_polarised_alike_pm_per_V": 1.68, "light_polarised_for_that_d": "along c", "d_pm_per_V": {"d33": 1.68, "d31": 0.38, "d22": -0.3}, "refractive_indices_for_light_polarised": {"across c": 1.667, "along c": 1.67}, "miller_ratio_pm_per_V": 0.163}, "measured": ["Measured on CsPbF3 (Pm-3m): refractive index 1.599 (powder, at 589 nm, grain immersion)."], "ground_state": {"method": "r²SCAN", "program": "dft", "energy_above_hull_meV_per_atom": 0, "magnetic_order": "none"}, "run_times": {"this_property": ["r²SCAN DFPT Raman tensors and χ⁽²⁾ with their ground state (10 atoms, 3×3×3 k-mesh, 4×4×4 k-mesh for the density and further k-points of its own for the field's response): 98 s on 16 vCPUs (Intel Xeon)."]}}